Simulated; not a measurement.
{"film": "amorphous TiO₂", "guest": "Rb", "charge": "+1", "method": "Plane-wave PAW DFT in our DFT code, at Γ, in fixed periodic cells with one added atom of the guest. Many starts were proposed by a learned potential, and r²SCAN found every structure here, with a cutoff of 330 eV, coarse grids and a held total spin. Energies are single points at those structures, with a free spin and the program's search for lower electronic states, in r²SCAN, r²SCAN+rVV10 and PBEsol at 570 eV, and in HSE06 and DD-PBE0 at 510 eV. (The cutoffs are smooth, and the program's warnings quote their upper ends, 10% higher.) Another method may prefer another site, spin or path than r²SCAN's. DD-PBE0 is PBE0 with 1/ε∞ of exact exchange, here 0.18. A full shell with a wide gap was tested for a magnetic state only in r²SCAN. There is no spin–orbit coupling, and no thermal or zero-point term. A cell's highest filled and lowest empty Kohn–Sham levels are given where they lie at the guest, shifted for its images, which can put them outside the gap.", "cells": "The film is modelled by 6 periodic cells, with no surface, which were chosen from 8 for a low energy and a wide gap. First the learned potential PET-MAD-S 1.6 quenched them from the melt at a median rate of about 50 K/ps, with springs to keep hot anions from pairing. r²SCAN, in an earlier build of our DFT code, then aged each by keeping whichever of over 100 local disturbances lowered it, and r²SCAN+rVV10 relaxed it to zero stress. This record uses 3 of them.", "check_against_measurements": "This film and charge haven't been checked. In the method's main check, which it missed, singly charged ions' barriers in SiO₂ and As₂Se₃ were about a quarter too low. Six looser comparisons were from 56% too low to 31% too high, and four disputed or doubtful measurements were missed by factors of 2 to 9.", "known_errors": "Cells' barriers scatter by a median 21% of their mean. A missed chain leaves a barrier too high, and a missed site too low. Searched twice as hard from another seed, 11 barriers under 2.8 eV moved by a mean of 7% (37% at worst). Higher ones are usually too high: 11 moved by a mean of 12% (39% at worst), mostly downwards. The RPA, at r²SCAN's structures, differed from 113 full shells' barriers by a mean of 4%, and VASP's r²SCAN from 14 barriers by 1%. In cells four times as large, 9 barriers at charge +1 moved by a mean of 1.4%, and 3 other saddles weren't found again. Real films have rarer and deeper traps, and other defects, than a few small cells do.", "film_alone": {"atoms_in_a_cell": {"O": 72, "Ti": 36}, "density_g_per_cm3": 3.83, "r²SCAN_permittivity_at_Γ_as_a_median_of_three_cells": {"static": 33.0, "optical": 5.44}, "gap_at_Γ_eV": {"r²SCAN": 3.01, "r²SCAN+rVV10": 3.01, "PBEsol": 2.63, "HSE06": 4.2, "DD-PBE0": 4.3}}, "definitions": "A cell's barrier is the highest top on the lowest chain of hops found that takes the guest from its lowest site to a site at least 10 Å away, and counts from the lowest site. The search, in r²SCAN, pulled the guest from the low sites in many directions, ran elastic bands between some of them, converged the saddles that mattered, and relaxed to both sides of each. The other methods were run only at the first site and r²SCAN's one or two highest tops, so they can miss their own highest. It's that atom's own barrier, with no field and no other defect. The charge is the whole cell's, and the barrier has no correction for its images. The film's strain energy is that of its atoms as they stand, with the guest taken away, over the untouched film. Its lasting change compares the last site with the first, each emptied and relaxed. Two of the film's atoms count as bonded up to 0.33 Å over their covalent radii's sum, unless both are Si, Ge, B or P and they share two or more N, O or C neighbours. A bond is listed as broken or made only if their distance also changes by over 0.5 Å, and a metal's contacts with metals, Si or Ge aren't listed.", "this_charge's_mean_energy_over_the_stablest_at_mid-gap_eV": {"r²SCAN": 0.0, "HSE06": 0.0}, "mean_barrier_eV": {"r²SCAN": 3.85, "r²SCAN+rVV10": 3.83, "PBEsol": 3.39, "HSE06": 3.9, "DD-PBE0": 3.86}, "methods_spread_percent_of_r²SCAN's": 13, "methods_agree_on_the_cells'_order": true, "rates": {"about": "log₁₀ of the rate a second of such a move, from each method's mean barrier, with an assumed prefactor of 10¹³ a second, no field, and the film and the charge unchanged. An error of 0.2 eV is 1.5 powers of ten at 400 °C.", "100 °C": {"r²SCAN": -39.0, "r²SCAN+rVV10": -38.7, "PBEsol": -32.8, "HSE06": -39.7, "DD-PBE0": -39.1, "r²SCAN's_slowest_and_fastest_cells": [-44.0, -34.1]}, "400 °C": {"r²SCAN": -15.8, "r²SCAN+rVV10": -15.7, "PBEsol": -12.4, "HSE06": -16.2, "DD-PBE0": -15.9, "r²SCAN's_slowest_and_fastest_cells": [-18.6, -13.1]}}, "by_cell": {"cell 1": {"search": "7 paths that a learned potential proposed, 268 pulls and 15 bands met 117 sites and 44 converged saddles, in 15,118 force calls, of which the last 5,103 gained little or nothing.", "barrier_eV": {"r²SCAN": 4.22, "r²SCAN+rVV10": 4.22, "PBEsol": 3.65, "HSE06": 4.18, "DD-PBE0": 4.19}, "r²SCAN": {"lowest_site": {"film's_bonds_changed": {"broken": {"Ti–O": 5}, "made": {"Ti–O": 5}}, "neighbours_Å": "O 2.53, O 2.67, O 2.70, O 2.83, O 2.96, O 3.05, O 3.12, O 3.24, O 3.25, O 3.26", "guest's_Bader_charge_e": 0.87, "cell's_moment_μB": 0, "film's_strain_energy_eV": 0.6, "atoms_within_3.6_Å_of_the_guest_xyz": "O -0.81 -0.36 -2.37; O 0.49 -1.38 2.24; O 1.91 1.88 -0.26; O 0.30 1.32 2.48; O -2.10 -0.79 1.92; O -0.55 2.92 0.72; O -2.94 1.01 0.17; O 2.80 -0.15 -1.62; O 2.86 -0.29 1.51; O 1.89 -2.66 0.10; Ti 2.12 -1.97 1.78; Ti -0.32 -0.24 3.39; Ti -0.66 -2.08 -2.74; O -1.65 2.57 -1.82"}, "highest_top": {"distance_from_the_lowest_site_Å": 8.3, "film's_bonds_changed_since_then": {"broken": {"Ti–O": 15}, "made": {"Ti–O": 20}}, "neighbours_Å": "O 2.44, O 2.56, O 2.57, O 2.63, O 2.65, O 2.78, O 2.79, Ti 2.82, O 2.90, Ti 2.91, O 3.06", "guest's_Bader_charge_e": 0.82, "cell's_moment_μB": 0, "film's_strain_energy_eV": 3.02, "atoms_within_3.6_Å_of_the_guest_xyz": "O -0.58 -2.15 1.01; O -0.48 2.46 0.52; O 0.51 0.35 2.49; O 0.34 1.12 -2.36; O -1.08 -1.38 -1.99; O 2.35 1.01 -1.08; O 1.62 -1.75 -1.44; Ti 0.64 -0.76 -2.64; O -2.07 -0.16 2.02; Ti 0.92 2.58 -0.99; Ti -0.75 -1.31 2.66; O 2.01 -1.67 1.61; Ti -0.09 2.15 2.42; Ti -1.36 -3.11 -0.29; O 2.20 2.76 0.53"}, "hops": [{"top_eV": 0.89, "neighbours_at_the_top_Å": "O 2.56, O 2.70, O 2.71, O 2.80, O 3.00, O 3.09, O 3.13, O 3.17, O 3.24, O 3.39", "next_site_eV": 0.68, "neighbours_there_Å": "O 2.56, O 2.69, O 2.75, O 2.79, O 3.01, O 3.04, O 3.09, O 3.14, O 3.29, O 3.32", "guest_moves_Å": 0.2, "film's_largest_move_Å": 1.2, "lesser_sites_passed": 2}, {"top_eV": 2.21, "neighbours_at_the_top_Å": "O 2.52, O 2.59, O 2.62, O 2.80, O 2.80, O 2.81, O 2.84, Ti 2.99, O 3.08, O 3.10, O 3.11, O 3.11", "next_site_eV": 1.85, "neighbours_there_Å": "O 2.55, O 2.64, O 2.72, O 2.72, O 2.81, O 2.90, O 2.92, Ti 2.93, O 2.96, O 2.99, O 3.04", "guest_moves_Å": 2.9, "film's_largest_move_Å": 1.1, "lesser_sites_passed": 1}, {"top_eV": 2.18, "neighbours_at_the_top_Å": "O 2.67, O 2.70, O 2.75, O 2.78, O 2.80, O 2.83, O 2.83, Ti 3.04, O 3.30, O 3.32, O 3.37", "next_site_eV": 1.85, "neighbours_there_Å": "O 2.70, O 2.78, O 2.79, O 2.81, O 2.83, O 2.99, O 2.99, O 3.10, O 3.12, O 3.29", "guest_moves_Å": 1.2, "film's_largest_move_Å": 1.1, "lesser_sites_passed": 1}, {"top_eV": 4.22, "neighbours_at_the_top_Å": "O 2.44, O 2.56, O 2.57, O 2.63, O 2.65, O 2.78, O 2.79, Ti 2.82, O 2.90, Ti 2.91, O 3.06", "next_site_eV": 1.96, "neighbours_there_Å": "O 2.48, O 2.49, O 2.58, O 2.70, O 3.13, O 3.13, O 3.16, O 3.16", "guest_moves_Å": 7.1, "film's_largest_move_Å": 0.5, "lesser_sites_passed": 1}], "film's_bonds_changed_at_the_end": {"broken": {"Ti–O": 16}, "made": {"Ti–O": 21}}, "lasting_change_in_the_film_eV": 1.59}}, "cell 2": {"search": "3 paths that a learned potential proposed, 330 pulls and 12 bands met 95 sites and 28 converged saddles, in 12,992 force calls, of which the last 4,984 gained little or nothing.", "barrier_eV": {"r²SCAN": 3.48, "r²SCAN+rVV10": 3.44, "PBEsol": 3.09, "HSE06": 3.74, "DD-PBE0": 3.65}, "r²SCAN": {"lowest_site": {"film's_bonds_changed": "none", "neighbours_Å": "O 2.72, O 2.72, O 2.75, O 2.78, O 2.79, O 3.01, O 3.06, O 3.31, O 3.45, O 3.46", "guest's_Bader_charge_e": 0.87, "cell's_moment_μB": 0, "film's_strain_energy_eV": 0.4, "atoms_within_3.6_Å_of_the_guest_xyz": "O -1.26 -0.07 2.41; O -0.78 -0.39 -2.58; O 1.52 2.28 0.08; O -2.15 -1.70 -0.48; O 2.66 -0.54 -0.65; O 2.22 0.77 1.88; O -2.00 2.19 0.75; Ti 3.05 1.14 0.07; O 0.30 -2.74 -1.83; Ti -1.49 -2.07 -2.12; O -1.47 2.35 -2.06; O 1.33 -1.51 2.81; Ti -1.93 1.57 2.47"}, "highest_top": {"distance_from_the_lowest_site_Å": 7.2, "film's_bonds_changed_since_then": {"broken": {"Ti–O": 5}, "made": {"Ti–O": 6}}, "neighbours_Å": "O 2.51, O 2.58, O 2.65, Ti 2.67, O 2.67, O 3.02, O 3.08, O 3.17", "guest's_Bader_charge_e": 0.83, "cell's_moment_μB": 0, "film's_strain_energy_eV": 2.26, "atoms_within_3.6_Å_of_the_guest_xyz": "O 0.67 -0.39 2.39; O -1.33 1.43 1.69; O -1.55 1.75 -1.26; Ti 0.41 -1.12 -2.39; O 1.94 -1.25 -1.33; O 0.83 0.81 -2.79; O -1.48 -0.72 -2.60; O -3.08 -0.05 -0.09; O -0.01 -2.73 -1.47; O -1.98 -1.41 2.04; Ti -2.57 1.85 0.33; Ti -1.11 -0.21 3.04; Ti 2.28 -1.19 2.07; Ti -0.93 1.68 -2.91; O -2.49 -2.40 -0.54; O 1.82 2.27 1.97; Ti 0.16 2.53 2.50; O 1.98 -2.85 0.88"}, "hops": [{"top_eV": 1.69, "top_is": "the highest point of a pull or a band, as no saddle converged", "neighbours_at_the_top_Å": "O 2.66, O 2.76, O 2.81, O 2.87, O 2.90, O 2.94, O 3.07, O 3.08, O 3.17", "next_site_eV": 1.46, "neighbours_there_Å": "O 2.66, O 2.73, O 2.81, O 2.87, O 2.89, O 2.92, O 2.99, O 3.08, O 3.28", "guest_moves_Å": 0.9, "film's_largest_move_Å": 1.6, "lesser_sites_passed": 2}, {"top_eV": 2.81, "neighbours_at_the_top_Å": "O 2.49, O 2.53, O 2.57, O 2.76, O 2.85, O 3.07, O 3.11, O 3.35", "next_site_eV": 1.41, "neighbours_there_Å": "O 2.51, O 2.62, O 2.69, O 2.71, O 3.07, O 3.13, O 3.23, O 3.24, O 3.26, O 3.28", "guest_moves_Å": 5.5, "film's_largest_move_Å": 0.7}, {"top_eV": 3.48, "neighbours_at_the_top_Å": "O 2.51, O 2.58, O 2.65, Ti 2.67, O 2.67, O 3.02, O 3.08, O 3.17", "next_site_eV": 1.05, "neighbours_there_Å": "O 2.75, O 2.78, O 2.79, O 2.83, O 2.89, O 2.91, O 3.09, O 3.12, O 3.26", "guest_moves_Å": 7.6, "film's_largest_move_Å": 1.5, "lesser_sites_passed": 1}], "film's_bonds_changed_at_the_end": {"broken": {"Ti–O": 6}, "made": {"Ti–O": 6}}, "lasting_change_in_the_film_eV": 1.41}}, "cell 3": {"search": "7 paths that a learned potential proposed, 494 pulls and 26 bands met 152 sites and 39 converged saddles, in 19,651 force calls, of which the last 39 gained little or nothing.", "barrier_eV": {"PBEsol": 3.43, "HSE06": 3.79, "DD-PBE0": 3.75}, "r²SCAN": {"lowest_site": {"film's_bonds_changed": {"broken": {"Ti–O": 8}, "made": {"Ti–O": 10}}, "neighbours_Å": "O 2.62, O 2.67, O 2.70, O 2.80, O 2.93, O 3.02, O 3.12, O 3.14", "guest's_Bader_charge_e": 0.87, "cell's_moment_μB": 0, "film's_strain_energy_eV": 1.67, "atoms_within_3.6_Å_of_the_guest_xyz": "O -2.16 0.52 -1.39; O 2.23 -0.85 -1.20; O -0.37 -0.60 2.61; O 1.05 1.82 1.85; O -0.38 -1.55 -2.46; O -1.50 -2.50 0.80; O -0.80 2.98 0.48; O 2.01 -1.84 1.56; Ti -1.45 -0.10 -2.96; Ti 1.10 0.35 3.20; O -0.54 1.50 -3.21; O -3.46 -0.91 0.14; Ti 2.94 -2.07 -0.01"}, "highest_top": {"distance_from_the_lowest_site_Å": 10.6, "film's_bonds_changed_since_then": {"broken": {"Ti–O": 18}, "made": {"Ti–O": 15}}, "neighbours_Å": "O 2.44, O 2.55, O 2.67, O 2.73, O 2.81, O 2.85, O 2.92, O 3.01, O 3.09, O 3.30", "guest's_Bader_charge_e": 0.85, "cell's_moment_μB": 0, "film's_strain_energy_eV": 4.6, "atoms_within_3.6_Å_of_the_guest_xyz": "O -0.16 2.35 0.65; O 0.89 -1.00 -2.17; O -0.21 0.71 2.56; O -2.56 -0.13 0.93; O -0.48 -1.84 2.06; O 1.21 -2.57 -0.13; O -1.50 -2.49 -0.32; O 1.14 1.96 -1.98; Ti -0.03 -2.73 -1.39; O 2.36 1.14 1.63; Ti -2.40 -1.70 1.36; Ti 0.63 0.68 -3.15; O -1.36 1.32 -2.70; Ti 1.73 2.75 0.78; Ti -0.96 2.49 2.17; Ti 0.98 -3.00 1.70"}, "hops": [{"top_eV": 1.4, "neighbours_at_the_top_Å": "O 2.50, O 2.58, O 2.67, O 2.74, O 2.82, O 3.00, O 3.03, O 3.05, O 3.07, O 3.20, O 3.45", "next_site_eV": 0.56, "neighbours_there_Å": "O 2.45, O 2.53, O 2.68, O 2.76, O 2.79, O 2.84, O 2.86, O 3.06, O 3.10, Ti 3.11, O 3.12, O 3.42", "guest_moves_Å": 2.1, "film's_largest_move_Å": 2.1, "lesser_sites_passed": 1}, {"top_eV": 2.79, "neighbours_at_the_top_Å": "O 2.39, O 2.50, O 2.52, O 2.74, O 2.75, O 2.77, Ti 2.78, O 2.89, O 3.10, O 3.29", "next_site_eV": 1.19, "neighbours_there_Å": "O 2.47, O 2.50, O 2.64, O 2.65, O 2.67, O 2.88, O 3.07, O 3.17, O 3.17", "guest_moves_Å": 4.6, "film's_largest_move_Å": 1.5, "lesser_sites_passed": 2}, {"top_eV": 2.81, "neighbours_at_the_top_Å": "O 2.41, O 2.51, O 2.56, O 2.65, O 2.78, O 2.86, O 2.95, O 3.09, O 3.12, O 3.43", "next_site_eV": 1.66, "neighbours_there_Å": "O 2.55, O 2.56, O 2.56, O 2.61, O 2.64, O 2.67, O 2.74, O 2.91, O 3.02", "guest_moves_Å": 3.8, "film's_largest_move_Å": 1.5, "lesser_sites_passed": 2}, {"top_eV": 2.73, "neighbours_at_the_top_Å": "O 2.52, O 2.53, O 2.54, O 2.65, O 2.66, O 2.71, Ti 2.93, O 2.94, O 3.32", "next_site_eV": 2.02, "neighbours_there_Å": "O 2.57, O 2.65, O 2.67, O 2.79, O 2.84, O 2.88, O 2.98, O 3.04, O 3.04, O 3.12, O 3.46", "guest_moves_Å": 2.3, "film's_largest_move_Å": 1.6}, {"top_eV": 2.65, "top_is": "the highest point of a pull or a band, as no saddle converged", "neighbours_at_the_top_Å": "O 2.47, O 2.57, O 2.66, O 2.71, O 2.73, O 2.91, O 2.92, O 2.93, Ti 3.03, O 3.03, O 3.17", "next_site_eV": 1.56, "neighbours_there_Å": "O 2.63, O 2.67, O 2.71, O 2.79, O 2.82, O 2.88, O 2.91, O 2.99, O 3.04, O 3.34", "guest_moves_Å": 1.9, "film's_largest_move_Å": 2.0}, {"neighbours_at_the_top_Å": "O 2.44, O 2.55, O 2.67, O 2.73, O 2.81, O 2.85, O 2.92, O 3.01, O 3.09, O 3.30", "next_site_eV": 2.16, "neighbours_there_Å": "O 2.50, O 2.59, O 2.66, O 2.68, O 2.68, O 2.75, O 2.77, Ti 2.99, O 3.03, O 3.12", "guest_moves_Å": 4.5, "film's_largest_move_Å": 2.0}], "film's_bonds_changed_at_the_end": {"broken": {"Ti–O": 15}, "made": {"Ti–O": 12}}, "lasting_change_in_the_film_eV": -0.69}}}, "doubts": ["Some of these results are doubtful; see the notes after them."], "notes_on_the_results": {"doubts": ["In cell 1 the guest leaves the film damaged, so a lower way probably exists, which may be a collective one.", "In cell 2 the guest leaves the film damaged, so a lower way probably exists, which may be a collective one.", "In cell 3 the guest leaves the film damaged, so a lower way probably exists, which may be a collective one.", "The search in cell 3 was still finding lower chains or sites near its end."]}, "run_times": ["further relaxations at one charge, in r²SCAN at the searches' cutoff, in our DFT code, 3 runs (109 atoms): 52 to 78 s each on one H100.", "a stretch of the search for hops, in r²SCAN at the searches' cutoff, in our DFT code, 7 runs (109 atoms): 285 to 1,037 s each on one H100.", "searches for saddles and their ends with a learned potential, and not DFT, 6 runs (109 atoms): 352 to 754 s each on one shared H100.", "saddles from proposed paths, in r²SCAN at the searches' cutoff, in our DFT code, 3 runs (109 atoms): 67 to 198 s each on one H100.", "single points in r²SCAN, with the search for lower states, in our DFT code, 11 runs (108 to 109 atoms): 203 to 661 s each on 8 vCPUs (AMD EPYC 9755).", "single points in r²SCAN, then r²SCAN+rVV10, then PBEsol, with the search for lower states, in our DFT code, 6 runs (109 atoms): 168 to 241 s each on 8 vCPUs (AMD EPYC 9755).", "single points in HSE06, then DD-PBE0, with the search for lower states, in our DFT code, 6 runs (109 atoms): 15 to 25 s each on one H100.", "relaxations of the film with the guest taken out, in r²SCAN at the searches' cutoff, in our DFT code, 3 runs (108 atoms): 231 to 654 s each on 4 vCPUs (AMD EPYC 9755).", "bands that could complete a lower chain, in r²SCAN at the searches' cutoff, in our DFT code (109 atoms): 36 s on one H100."]}